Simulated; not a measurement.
{"formula": "MgScO(BO3)", "space_group": "Pnma", "property": "spin–orbit splittings at the band edges", "method": {"name": "r²SCAN with spin–orbit coupling", "program": "dft", "known_error": "In our tests on 11 semiconductors with no atom heavier than tellurium, r²SCAN's split-off energies were typically 5% under the measured ones (in Carrier and Wei, arXiv:cond-mat/0403409), while its gaps are usually too narrow, and its spin splittings have had only one test against measurement (Sakano et al., arXiv:1205.3005)."}, "notes": ["The bands, and so the gap, were made self-consistent with spin–orbit coupling, with no atom moved.", "The crystal has an inversion, which with time reversal keeps every level twofold, so no band's spins are split.", "Coordinates of k are in the reciprocal axes of the conventional cell.", "The remaining notes are on the crystal's structure and ground state.", "The gap in r²SCAN is typically 20 to 30% too narrow, by our tests."], "caution": "The crystal's structure or ground state is in some doubt; see the notes after the results.", "values": {"r²SCAN_gap_without_the_coupling_eV": 5.1, "r²SCAN_gap_with_the_coupling_eV": 5.1, "valence_top_at": "near k = (0.42, 0, 0)", "conduction_bottom_at": "near k = (0.25, 0, 0)", "valence_spin_splitting_meV": 0, "valence_spin_splitting_coefficient_α_eV_Å": 0, "conduction_spin_splitting_meV": 0, "conduction_spin_splitting_coefficient_α_eV_Å": 0}, "structure": {"cell": {"a": 9.483, "b": 3.23, "c": 9.336}, "sites": [["Mg", "4c", 0.0961, 0.25, 0.1889], ["Sc", "4c", 0.112, 0.25, 0.5887], ["B", "4c", 0.1785, 0.25, 0.8759], ["O", "4c", 0.0139, 0.25, 0.3878], ["O", "4c", 0.0367, 0.25, 0.8502], ["O", "4c", 0.234, 0.25, 0.0129], ["O", "4c", 0.2655, 0.25, 0.756]], "relaxed_in": "r²SCAN", "starting_structure": "a calculated one from the Open Quantum Materials Database"}, "ground_state": {"method": "r²SCAN", "program": "dft", "energy_above_hull_meV_per_atom": 0, "magnetic_order": "none"}, "notes_on_the_results": {"notes": ["Without the coupling, neither edge is a threefold level that lies clear of the other bands, so no split-off energy is given.", "The remaining notes are on the crystal's structure and ground state.", "Learned potentials relaxed some other structures of this formula and put them higher, and DFT didn't calculate them, so one may still be lower."]}, "run_times": {"this_property": ["r²SCAN+SOC single point with band energies (28 atoms, 32 k-points, with a search for the band edges over many further k-points): 24 s on 16 vCPUs (AMD EPYC)."]}}